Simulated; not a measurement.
{"series": "F atoms in place of O in amorphous In–Ga–Zn oxides with Ga:Zn = 1:3", "what_changes": "In's share of the cations, and the rate of cooling where the members' names differ in it", "about": "These values are gathered from the members' own records, and the series may have further members that aren't given here. A pair of members is compared in the methods that have both. The methods disagree on it if two put it in opposite orders, each by more than any stated margin, and it's otherwise too close to tell if one is within that margin. Signs are counted likewise. A percentage is null where the mean size is within the margin. Agreement between methods doesn't show that they're right.", "quantities": [{"quantity": "the mean over sites of the barrier of the lowest hop found at charge +1 (F moves to another place), in eV", "methods_and_checks": ["Plane-wave PAW DFT in our DFT code, in periodic amorphous cells of about 72 metal atoms that a learned potential quenched and r²SCAN relaxed. r²SCAN found the structures, and the hybrids are single points there. DD-PBE0 has 1/ε∞ of exact exchange, and HISS is a double range-separated hybrid. Each site is an O that was chosen at random, apart from its cell's others. \"HSE06, relaxed\" is no single point, but has each structure converged again in HSE06. At each charge DFT relaxed starting structures about the site. Where a first round of those gave a form of the wanted sort, with an even number of electrons, a learned potential proposed more. The lowest form of that sort was taken, which needn't be the lowest in the cell. Where hops were searched, it then settled, step by step, into any lower minimum that it reaches with its charge kept, either over less than 0.2 eV or, if that minimum is no hop away, by a way no higher than its lowest hop. The film wasn't annealed about it. At +1 it's the ion F⁻ at the chosen O's site, or within 2.5 Å of it. At −1, r²SCAN searched for a form that traps two further electrons on metals, of which one lies within 4.2 Å of that site or of the ion. Where there is none, or the level (+1/−1) lies over the conduction edge, it's a shallow donor as far as this search shows, and any such trap is at most metastable. Its starts had the ion at or beside its site, so that form and level are for an ion that has had no time to diffuse away. Parting into a neutral vacancy and a distant ion is often lower, and is estimated apart, where both were calculated. That adds the vacancy's formation energy to that of the added ion that is its cell's lowest in r²SCAN, with no interaction or barrier. Charge 0 wasn't searched, since all three traps of one electron that we tested gave it to the band in a larger cell. A hop moves the defect by over 1.5 Å, or changes which anions are bonded to each other. It keeps its charge all the way, and in r²SCAN has a barrier back of at least 0.15 eV. Ways on which the charge leaves for a band weren't aimed at, and don't count. A move of under 2.5 Å counts only if the ion both loses a metal and gains one. Changing places with an O was hardly searched. A hop may only cross the void that it's in, and leaving that can take several times as much, so the lowest doesn't show how mobile it is. Its hops were aimed at places between the film's atoms. Most leave its own site vacant, though an O may move in. Those by way of a second vacancy, which may be far lower, weren't searched. A hop's barrier is r²SCAN's highest saddle over the start, with no zero-point energy or correction for images. Where it has several, those within 0.1 eV of that one were tested too, and some lower ones, as where its prefactor is large. Its rate adds the waiting time over any of them that lengthens the wait by a quarter or more in some method. An untested one may still be the slowest. A rate is along that one way, and counts no time in any minimum but the start. A hop's end may fall further. A single hop may be undone, so these aren't the activation energies of diffusion. A hop is a site's lowest of its sort in r²SCAN, even where the defect would sooner ionise. A site has no value where none of that sort was converged, and may have none where its search suggests a lower one, so those that have one needn't be typical. Nor has it one in a method in which the hop is shallow, with a filled level at its start or a counted saddle over the conduction edge or within 0.3 eV of it. Of a site's hops that end with the same sort of bonds among anions, only the lowest counts, and none does where a lower way was left unjoined. Two sites that lead to one form and hop count once. The methods share their sites, so they can agree on a difference that is only the sites' scatter. At 14 sites of seven such defects in two compositions, r²SCAN's search was repeated with about twice the starts and paths. Two, of F and Cl in an O's place, found lower starts and hadn't ended. Of the others' 14 lowest barriers, eight stayed within 0.05 eV, and six fell, by 3 to 23%, so a lower hop is often missed. Converged again in cells four times as large, in r²SCAN at the lower cutoff, 13 barriers moved by 0.06 eV (root mean square; 4% of their mean), and one of them by about 20%. Another, which moves 26 atoms, didn't converge there. At the same structures, 94 r²SCAN barriers, none of them O₂'s, differed in VASP by 0.05 eV (root mean square; 4% of their mean), and the oxide ion's by 9%. Against the RPA at the same structures, 131 barriers of F, Cl, N₂ and the oxide ion differed by 8% in r²SCAN, 4% in HSE06, 5% in DD-PBE0 and 14% in HISS (root mean squares, over their mean of 1.3 eV). These defects' prefactors weren't tested, and nor was the harmonic approximation. We know of no measured barrier or rate that is surely this defect's, so these values are unchecked."], "members": [{"member": "In:Ga:Zn = 2:1:3, cooled at 10 K/ps", "note": "Over 12 of 14 sites, with a standard error of about 0.23.", "r²SCAN": 1.72, "HSE06": 1.76, "DD-PBE0": 1.76, "HISS": 1.84, "HSE06, relaxed": 1.75}, {"member": "In:Ga:Zn = 5:1:3, cooled at 10 K/ps", "note": "Over 10 of 12 sites, with a standard error of about 0.16.", "r²SCAN": 1.37, "HSE06": 1.44, "DD-PBE0": 1.45, "HISS": 1.58, "HSE06, relaxed": 1.44}], "agreement": {"margin": 0.32, "all methods": {"on_each_member's_sign": {"agree": 2, "disagree": 0}, "on_each_pair's_order": {"agree": 0, "disagree": 0, "too_close_to_tell": 1}}, "HSE06 against r²SCAN": {"on_each_member's_sign": {"agree": 2, "disagree": 0}, "on_each_pair's_order": {"agree": 0, "disagree": 0, "too_close_to_tell": 1}, "mean_difference": 0.055, "mean_absolute_difference_as_percent_of_the_mean_size": 3.6, "mean_absolute_difference_in_changes_between_members_as_percent_of_their_mean_size": 8.6}, "DD-PBE0 against r²SCAN": {"on_each_member's_sign": {"agree": 2, "disagree": 0}, "on_each_pair's_order": {"agree": 0, "disagree": 0, "too_close_to_tell": 1}, "mean_difference": 0.06, "mean_absolute_difference_as_percent_of_the_mean_size": 3.9, "mean_absolute_difference_in_changes_between_members_as_percent_of_their_mean_size": 11.4}, "HISS against r²SCAN": {"on_each_member's_sign": {"agree": 2, "disagree": 0}, "on_each_pair's_order": {"agree": 0, "disagree": 0, "too_close_to_tell": 1}, "mean_difference": 0.165, "mean_absolute_difference_as_percent_of_the_mean_size": 10.7, "mean_absolute_difference_in_changes_between_members_as_percent_of_their_mean_size": 25.7}, "HSE06, relaxed against r²SCAN": {"on_each_member's_sign": {"agree": 2, "disagree": 0}, "on_each_pair's_order": {"agree": 0, "disagree": 0, "too_close_to_tell": 1}, "mean_difference": 0.05, "mean_absolute_difference_as_percent_of_the_mean_size": 3.2, "mean_absolute_difference_in_changes_between_members_as_percent_of_their_mean_size": 11.4}}}, {"quantity": "the mean over sites of log10 of the rate per second of the lowest hop found at charge +1 (F moves to another place), at 400 °C", "methods_and_checks": ["Plane-wave PAW DFT in our DFT code, in periodic amorphous cells of about 72 metal atoms that a learned potential quenched and r²SCAN relaxed. r²SCAN found the structures, and the hybrids are single points there. DD-PBE0 has 1/ε∞ of exact exchange, and HISS is a double range-separated hybrid. Each site is an O that was chosen at random, apart from its cell's others. \"HSE06, relaxed\" is no single point, but has each structure converged again in HSE06. At each charge DFT relaxed starting structures about the site. Where a first round of those gave a form of the wanted sort, with an even number of electrons, a learned potential proposed more. The lowest form of that sort was taken, which needn't be the lowest in the cell. Where hops were searched, it then settled, step by step, into any lower minimum that it reaches with its charge kept, either over less than 0.2 eV or, if that minimum is no hop away, by a way no higher than its lowest hop. The film wasn't annealed about it. At +1 it's the ion F⁻ at the chosen O's site, or within 2.5 Å of it. At −1, r²SCAN searched for a form that traps two further electrons on metals, of which one lies within 4.2 Å of that site or of the ion. Where there is none, or the level (+1/−1) lies over the conduction edge, it's a shallow donor as far as this search shows, and any such trap is at most metastable. Its starts had the ion at or beside its site, so that form and level are for an ion that has had no time to diffuse away. Parting into a neutral vacancy and a distant ion is often lower, and is estimated apart, where both were calculated. That adds the vacancy's formation energy to that of the added ion that is its cell's lowest in r²SCAN, with no interaction or barrier. Charge 0 wasn't searched, since all three traps of one electron that we tested gave it to the band in a larger cell. A hop moves the defect by over 1.5 Å, or changes which anions are bonded to each other. It keeps its charge all the way, and in r²SCAN has a barrier back of at least 0.15 eV. Ways on which the charge leaves for a band weren't aimed at, and don't count. A move of under 2.5 Å counts only if the ion both loses a metal and gains one. Changing places with an O was hardly searched. A hop may only cross the void that it's in, and leaving that can take several times as much, so the lowest doesn't show how mobile it is. Its hops were aimed at places between the film's atoms. Most leave its own site vacant, though an O may move in. Those by way of a second vacancy, which may be far lower, weren't searched. A hop's barrier is r²SCAN's highest saddle over the start, with no zero-point energy or correction for images. Where it has several, those within 0.1 eV of that one were tested too, and some lower ones, as where its prefactor is large. Its rate adds the waiting time over any of them that lengthens the wait by a quarter or more in some method. An untested one may still be the slowest. A rate is along that one way, and counts no time in any minimum but the start. A hop's end may fall further. A single hop may be undone, so these aren't the activation energies of diffusion. A hop is a site's lowest of its sort in r²SCAN, even where the defect would sooner ionise. A site has no value where none of that sort was converged, and may have none where its search suggests a lower one, so those that have one needn't be typical. Nor has it one in a method in which the hop is shallow, with a filled level at its start or a counted saddle over the conduction edge or within 0.3 eV of it. Of a site's hops that end with the same sort of bonds among anions, only the lowest counts, and none does where a lower way was left unjoined. Rates are from harmonic transition-state theory with quantum modes and no thermal expansion, times Skodje and Truhlar's tunnelling factor for a parabolic barrier. A prefactor is one saddle's rate divided by exp(−barrier/kT), so it includes the zero-point energy, which the barrier leaves out. Every method's rate has r²SCAN's prefactor, in which any other mode within 15 cm⁻¹ of zero counts as 15. Two sites that lead to one form and hop count once. The methods share their sites, so they can agree on a difference that is only the sites' scatter. At 14 sites of seven such defects in two compositions, r²SCAN's search was repeated with about twice the starts and paths. Two, of F and Cl in an O's place, found lower starts and hadn't ended. Of the others' 14 lowest barriers, eight stayed within 0.05 eV, and six fell, by 3 to 23%, so a lower hop is often missed. Converged again in cells four times as large, in r²SCAN at the lower cutoff, 13 barriers moved by 0.06 eV (root mean square; 4% of their mean), and one of them by about 20%. Another, which moves 26 atoms, didn't converge there. At the same structures, 94 r²SCAN barriers, none of them O₂'s, differed in VASP by 0.05 eV (root mean square; 4% of their mean), and the oxide ion's by 9%. Against the RPA at the same structures, 131 barriers of F, Cl, N₂ and the oxide ion differed by 8% in r²SCAN, 4% in HSE06, 5% in DD-PBE0 and 14% in HISS (root mean squares, over their mean of 1.3 eV). These defects' prefactors weren't tested, and nor was the harmonic approximation. We know of no measured barrier or rate that is surely this defect's, so these values are unchecked."], "members": [{"member": "In:Ga:Zn = 2:1:3, cooled at 10 K/ps", "note": "Over 11 of 14 sites, with a standard error of about 1.66. Those that have it needn't be typical.", "r²SCAN": -1.3, "HSE06": -1.6, "DD-PBE0": -1.6, "HISS": -2.1, "HSE06, relaxed": -1.6}, {"member": "In:Ga:Zn = 5:1:3, cooled at 10 K/ps", "note": "Over 10 of 12 sites, with a standard error of about 1.29.", "r²SCAN": 3.0, "HSE06": 2.4, "DD-PBE0": 2.4, "HISS": 1.4, "HSE06, relaxed": 2.5}], "agreement": {"margin": 2.35, "all methods": {"on_each_member's_sign": {"agree": 0, "disagree": 0, "too_close_to_tell": 2}, "on_each_pair's_order": {"agree": 1, "disagree": 0}}, "HSE06 against r²SCAN": {"on_each_member's_sign": {"agree": 1, "disagree": 0, "too_close_to_tell": 1}, "on_each_pair's_order": {"agree": 1, "disagree": 0}, "mean_difference": -0.45, "mean_absolute_difference_as_percent_of_the_mean_size": null, "mean_absolute_difference_in_changes_between_members_as_percent_of_their_mean_size": 7.0}, "DD-PBE0 against r²SCAN": {"on_each_member's_sign": {"agree": 1, "disagree": 0, "too_close_to_tell": 1}, "on_each_pair's_order": {"agree": 1, "disagree": 0}, "mean_difference": -0.45, "mean_absolute_difference_as_percent_of_the_mean_size": null, "mean_absolute_difference_in_changes_between_members_as_percent_of_their_mean_size": 7.0}, "HISS against r²SCAN": {"on_each_member's_sign": {"agree": 0, "disagree": 0, "too_close_to_tell": 2}, "on_each_pair's_order": {"agree": 1, "disagree": 0}, "mean_difference": -1.2, "mean_absolute_difference_as_percent_of_the_mean_size": null, "mean_absolute_difference_in_changes_between_members_as_percent_of_their_mean_size": 18.6}, "HSE06, relaxed against r²SCAN": {"on_each_member's_sign": {"agree": 1, "disagree": 0, "too_close_to_tell": 1}, "on_each_pair's_order": {"agree": 1, "disagree": 0}, "mean_difference": -0.4, "mean_absolute_difference_as_percent_of_the_mean_size": null, "mean_absolute_difference_in_changes_between_members_as_percent_of_their_mean_size": 4.7}}}, {"quantity": "the mean over sites of the level (+1/−1) from the conduction edge, in eV", "methods_and_checks": ["Plane-wave PAW DFT in our DFT code, in periodic amorphous cells of about 72 metal atoms that a learned potential quenched and r²SCAN relaxed. r²SCAN found the structures, and the hybrids are single points there. DD-PBE0 has 1/ε∞ of exact exchange, and HISS is a double range-separated hybrid. Each site is an O that was chosen at random, apart from its cell's others. \"HSE06, relaxed\" is no single point, but has each structure converged again in HSE06. At each charge DFT relaxed starting structures about the site. Where a first round of those gave a form of the wanted sort, with an even number of electrons, a learned potential proposed more. The lowest form of that sort was taken, which needn't be the lowest in the cell. Where hops were searched, it then settled, step by step, into any lower minimum that it reaches with its charge kept, either over less than 0.2 eV or, if that minimum is no hop away, by a way no higher than its lowest hop. The film wasn't annealed about it. At +1 it's the ion F⁻ at the chosen O's site, or within 2.5 Å of it. At −1, r²SCAN searched for a form that traps two further electrons on metals, of which one lies within 4.2 Å of that site or of the ion. Where there is none, or the level (+1/−1) lies over the conduction edge, it's a shallow donor as far as this search shows, and any such trap is at most metastable. Its starts had the ion at or beside its site, so that form and level are for an ion that has had no time to diffuse away. Parting into a neutral vacancy and a distant ion is often lower, and is estimated apart, where both were calculated. That adds the vacancy's formation energy to that of the added ion that is its cell's lowest in r²SCAN, with no interaction or barrier. Charge 0 wasn't searched, since all three traps of one electron that we tested gave it to the band in a larger cell. A formation energy has the Fermi level at the same method's conduction edge, counts F from ½F₂ and O from ½O₂ at rest, and has Kumagai and Oba's correction for a charge's images. A level (q/q′) is the Fermi level at which those charges' lowest forms tie. Unless they say otherwise, levels are counted from the same method's conduction edge in the perfect cell, with its atoms at rest, so a positive one is in the band. The valence edge is that cell's highest filled level, and a level under it means that the holes would rather be in the band. Two charges' forms may lie at different places, and what is calculated from both then includes the energy of that move. A site that has no such form, as one that traps nothing, has no value. Two sites that lead to one form count once. The methods share their sites, so they can agree on a difference that is only the sites' scatter. At 30 sites of ten such defects in three compositions, r²SCAN's search was repeated with up to twice the starts and other random shakes. Of their 55 forms, 51 kept their energy within 0.05 eV. The other four differed by 0.3 to 0.5 eV (20 to 35% of r²SCAN's mean gap), two each way, so a search can miss a lower form. The two that fell were among the five traps beside F or Cl, so the level (+1/−1) may well be too high, there by 0.15 eV. In cells four times as large, relaxed again in r²SCAN at the lower cutoff and with no new search, 55 formation energies moved by 0.13 eV, and 39 levels by 0.12 (root mean squares; both about 9% of that gap). Those of charged added O, of two holes and of two trapped electrons moved by up to 0.5. At the same structures, 16 r²SCAN levels differed in VASP by 0.04 eV, and 47 formation energies by 0.08 (root mean squares; 3 and 6% of that gap). From each method's conduction edge, 27 two-electron levels of added O, and of N, F or Cl in an O's place, lay on average 0.60 eV higher in r²SCAN than in the RPA with G₀W₀'s edge, and 0.42 higher in HSE06 (20 and 14% of G₀W₀'s gap). DD-PBE0's and HISS's differed from the RPA's by 2 and 4% of it (root mean squares). No energy or level of this defect in an amorphous film was compared with a measurement, so those and their trends with composition are unchecked. In crystals, the enthalpies of making ZnF₂ and GaF₃ from their metals' oxides and F₂, with O₂ given off, were compared with measured ones, at 298 K and with r²SCAN's harmonic modes. HSE06's were 2.5% off (0.05 eV for each F; a root mean square), within our bar of 0.2 eV, r²SCAN's and DD-PBE0's 3%, and HISS's 6%. In crystalline In₂O₃ and ZnO, r²SCAN's search found no form that traps further electrons. That agrees with measured films of In₂O₃ and (Mg,Zn)O, in which F is a shallow donor, though most of their F gives no carrier. HSE06's gap of amorphous InGaZnO₄ is 21% under measured ones, and DD-PBE0's and HISS's are 8 to 9% over."], "members": [{"member": "In:Ga:Zn = 2:1:3, cooled at 10 K/ps", "note": "Over 12 of 14 sites, with a standard error of about 0.10. At 11 of the 12 the trap is shallow in r²SCAN, and a larger cell may not hold it. Hops were searched at 14 sites, which lets a form settle lower.", "r²SCAN": 1.14, "HSE06": 0.98, "DD-PBE0": 0.65, "HISS": 0.74, "HSE06, relaxed": 0.94}, {"member": "In:Ga:Zn = 5:1:3, cooled at 10 K/ps", "note": "Over 10 of 12 sites, with a standard error of about 0.08. It leaves out the 2 at which r²SCAN found no trap. At 10 of the 10 the trap is shallow in r²SCAN, and a larger cell may not hold it. Hops were searched at 12 sites, which lets a form settle lower.", "r²SCAN": 1.17, "HSE06": 1.04, "DD-PBE0": 0.73, "HISS": 0.81, "HSE06, relaxed": 1.0}], "agreement": {"margin": 0.14, "all methods": {"on_each_member's_sign": {"agree": 2, "disagree": 0}, "on_each_pair's_order": {"agree": 0, "disagree": 0, "too_close_to_tell": 1}}, "HSE06 against r²SCAN": {"on_each_member's_sign": {"agree": 2, "disagree": 0}, "on_each_pair's_order": {"agree": 0, "disagree": 0, "too_close_to_tell": 1}, "mean_difference": -0.145, "mean_absolute_difference_as_percent_of_the_mean_size": 12.6, "mean_absolute_difference_in_changes_between_members_as_percent_of_their_mean_size": null}, "DD-PBE0 against r²SCAN": {"on_each_member's_sign": {"agree": 2, "disagree": 0}, "on_each_pair's_order": {"agree": 0, "disagree": 0, "too_close_to_tell": 1}, "mean_difference": -0.465, "mean_absolute_difference_as_percent_of_the_mean_size": 40.3, "mean_absolute_difference_in_changes_between_members_as_percent_of_their_mean_size": null}, "HISS against r²SCAN": {"on_each_member's_sign": {"agree": 2, "disagree": 0}, "on_each_pair's_order": {"agree": 0, "disagree": 0, "too_close_to_tell": 1}, "mean_difference": -0.38, "mean_absolute_difference_as_percent_of_the_mean_size": 32.9, "mean_absolute_difference_in_changes_between_members_as_percent_of_their_mean_size": null}, "HSE06, relaxed against r²SCAN": {"on_each_member's_sign": {"agree": 2, "disagree": 0}, "on_each_pair's_order": {"agree": 0, "disagree": 0, "too_close_to_tell": 1}, "mean_difference": -0.185, "mean_absolute_difference_as_percent_of_the_mean_size": 16.0, "mean_absolute_difference_in_changes_between_members_as_percent_of_their_mean_size": null}}}, {"quantity": "the mean over sites of the formation energy at charge +1, in eV", "methods_and_checks": ["Plane-wave PAW DFT in our DFT code, in periodic amorphous cells of about 72 metal atoms that a learned potential quenched and r²SCAN relaxed. r²SCAN found the structures, and the hybrids are single points there. DD-PBE0 has 1/ε∞ of exact exchange, and HISS is a double range-separated hybrid. Each site is an O that was chosen at random, apart from its cell's others. \"HSE06, relaxed\" is no single point, but has each structure converged again in HSE06. At each charge DFT relaxed starting structures about the site. Where a first round of those gave a form of the wanted sort, with an even number of electrons, a learned potential proposed more. The lowest form of that sort was taken, which needn't be the lowest in the cell. Where hops were searched, it then settled, step by step, into any lower minimum that it reaches with its charge kept, either over less than 0.2 eV or, if that minimum is no hop away, by a way no higher than its lowest hop. The film wasn't annealed about it. At +1 it's the ion F⁻ at the chosen O's site, or within 2.5 Å of it. At −1, r²SCAN searched for a form that traps two further electrons on metals, of which one lies within 4.2 Å of that site or of the ion. Where there is none, or the level (+1/−1) lies over the conduction edge, it's a shallow donor as far as this search shows, and any such trap is at most metastable. Its starts had the ion at or beside its site, so that form and level are for an ion that has had no time to diffuse away. Parting into a neutral vacancy and a distant ion is often lower, and is estimated apart, where both were calculated. That adds the vacancy's formation energy to that of the added ion that is its cell's lowest in r²SCAN, with no interaction or barrier. Charge 0 wasn't searched, since all three traps of one electron that we tested gave it to the band in a larger cell. A formation energy has the Fermi level at the same method's conduction edge, counts F from ½F₂ and O from ½O₂ at rest, and has Kumagai and Oba's correction for a charge's images. A level (q/q′) is the Fermi level at which those charges' lowest forms tie. Unless they say otherwise, levels are counted from the same method's conduction edge in the perfect cell, with its atoms at rest, so a positive one is in the band. The valence edge is that cell's highest filled level, and a level under it means that the holes would rather be in the band. Two charges' forms may lie at different places, and what is calculated from both then includes the energy of that move. A site that has no such form, as one that traps nothing, has no value. Two sites that lead to one form count once. The methods share their sites, so they can agree on a difference that is only the sites' scatter. At 30 sites of ten such defects in three compositions, r²SCAN's search was repeated with up to twice the starts and other random shakes. Of their 55 forms, 51 kept their energy within 0.05 eV. The other four differed by 0.3 to 0.5 eV (20 to 35% of r²SCAN's mean gap), two each way, so a search can miss a lower form. The two that fell were among the five traps beside F or Cl, so the level (+1/−1) may well be too high, there by 0.15 eV. In cells four times as large, relaxed again in r²SCAN at the lower cutoff and with no new search, 55 formation energies moved by 0.13 eV, and 39 levels by 0.12 (root mean squares; both about 9% of that gap). Those of charged added O, of two holes and of two trapped electrons moved by up to 0.5. At the same structures, 16 r²SCAN levels differed in VASP by 0.04 eV, and 47 formation energies by 0.08 (root mean squares; 3 and 6% of that gap). From each method's conduction edge, 27 two-electron levels of added O, and of N, F or Cl in an O's place, lay on average 0.60 eV higher in r²SCAN than in the RPA with G₀W₀'s edge, and 0.42 higher in HSE06 (20 and 14% of G₀W₀'s gap). DD-PBE0's and HISS's differed from the RPA's by 2 and 4% of it (root mean squares). No energy or level of this defect in an amorphous film was compared with a measurement, so those and their trends with composition are unchecked. In crystals, the enthalpies of making ZnF₂ and GaF₃ from their metals' oxides and F₂, with O₂ given off, were compared with measured ones, at 298 K and with r²SCAN's harmonic modes. HSE06's were 2.5% off (0.05 eV for each F; a root mean square), within our bar of 0.2 eV, r²SCAN's and DD-PBE0's 3%, and HISS's 6%. In crystalline In₂O₃ and ZnO, r²SCAN's search found no form that traps further electrons. That agrees with measured films of In₂O₃ and (Mg,Zn)O, in which F is a shallow donor, though most of their F gives no carrier. HSE06's gap of amorphous InGaZnO₄ is 21% under measured ones, and DD-PBE0's and HISS's are 8 to 9% over."], "members": [{"member": "In:Ga:Zn = 2:1:3, cooled at 10 K/ps", "note": "Over 14 of 14 sites, with a standard error of about 0.13. Hops were searched at 14 sites, which lets a form settle lower.", "r²SCAN": -1.38, "HSE06": -1.21, "DD-PBE0": -0.87, "HISS": -0.89, "HSE06, relaxed": -1.17}, {"member": "In:Ga:Zn = 5:1:3, cooled at 10 K/ps", "note": "Over 12 of 12 sites, with a standard error of about 0.11. At 2 of the 12 sites r²SCAN found no trap for further electrons at the defect. Hops were searched at 12 sites, which lets a form settle lower.", "r²SCAN": -1.45, "HSE06": -1.3, "DD-PBE0": -0.98, "HISS": -0.99, "HSE06, relaxed": -1.25}], "agreement": {"margin": 0.18, "all methods": {"on_each_member's_sign": {"agree": 2, "disagree": 0}, "on_each_pair's_order": {"agree": 0, "disagree": 0, "too_close_to_tell": 1}}, "HSE06 against r²SCAN": {"on_each_member's_sign": {"agree": 2, "disagree": 0}, "on_each_pair's_order": {"agree": 0, "disagree": 0, "too_close_to_tell": 1}, "mean_difference": 0.16, "mean_absolute_difference_as_percent_of_the_mean_size": 11.3, "mean_absolute_difference_in_changes_between_members_as_percent_of_their_mean_size": null}, "DD-PBE0 against r²SCAN": {"on_each_member's_sign": {"agree": 2, "disagree": 0}, "on_each_pair's_order": {"agree": 0, "disagree": 0, "too_close_to_tell": 1}, "mean_difference": 0.49, "mean_absolute_difference_as_percent_of_the_mean_size": 34.6, "mean_absolute_difference_in_changes_between_members_as_percent_of_their_mean_size": null}, "HISS against r²SCAN": {"on_each_member's_sign": {"agree": 2, "disagree": 0}, "on_each_pair's_order": {"agree": 0, "disagree": 0, "too_close_to_tell": 1}, "mean_difference": 0.475, "mean_absolute_difference_as_percent_of_the_mean_size": 33.6, "mean_absolute_difference_in_changes_between_members_as_percent_of_their_mean_size": null}, "HSE06, relaxed against r²SCAN": {"on_each_member's_sign": {"agree": 2, "disagree": 0}, "on_each_pair's_order": {"agree": 0, "disagree": 0, "too_close_to_tell": 1}, "mean_difference": 0.205, "mean_absolute_difference_as_percent_of_the_mean_size": 14.5, "mean_absolute_difference_in_changes_between_members_as_percent_of_their_mean_size": null}}}, {"quantity": "the mean over sites of the formation energy at charge −1, in eV", "methods_and_checks": ["Plane-wave PAW DFT in our DFT code, in periodic amorphous cells of about 72 metal atoms that a learned potential quenched and r²SCAN relaxed. r²SCAN found the structures, and the hybrids are single points there. DD-PBE0 has 1/ε∞ of exact exchange, and HISS is a double range-separated hybrid. Each site is an O that was chosen at random, apart from its cell's others. \"HSE06, relaxed\" is no single point, but has each structure converged again in HSE06. At each charge DFT relaxed starting structures about the site. Where a first round of those gave a form of the wanted sort, with an even number of electrons, a learned potential proposed more. The lowest form of that sort was taken, which needn't be the lowest in the cell. Where hops were searched, it then settled, step by step, into any lower minimum that it reaches with its charge kept, either over less than 0.2 eV or, if that minimum is no hop away, by a way no higher than its lowest hop. The film wasn't annealed about it. At +1 it's the ion F⁻ at the chosen O's site, or within 2.5 Å of it. At −1, r²SCAN searched for a form that traps two further electrons on metals, of which one lies within 4.2 Å of that site or of the ion. Where there is none, or the level (+1/−1) lies over the conduction edge, it's a shallow donor as far as this search shows, and any such trap is at most metastable. Its starts had the ion at or beside its site, so that form and level are for an ion that has had no time to diffuse away. Parting into a neutral vacancy and a distant ion is often lower, and is estimated apart, where both were calculated. That adds the vacancy's formation energy to that of the added ion that is its cell's lowest in r²SCAN, with no interaction or barrier. Charge 0 wasn't searched, since all three traps of one electron that we tested gave it to the band in a larger cell. A formation energy has the Fermi level at the same method's conduction edge, counts F from ½F₂ and O from ½O₂ at rest, and has Kumagai and Oba's correction for a charge's images. A level (q/q′) is the Fermi level at which those charges' lowest forms tie. Unless they say otherwise, levels are counted from the same method's conduction edge in the perfect cell, with its atoms at rest, so a positive one is in the band. The valence edge is that cell's highest filled level, and a level under it means that the holes would rather be in the band. Two charges' forms may lie at different places, and what is calculated from both then includes the energy of that move. A site that has no such form, as one that traps nothing, has no value. Two sites that lead to one form count once. The methods share their sites, so they can agree on a difference that is only the sites' scatter. At 30 sites of ten such defects in three compositions, r²SCAN's search was repeated with up to twice the starts and other random shakes. Of their 55 forms, 51 kept their energy within 0.05 eV. The other four differed by 0.3 to 0.5 eV (20 to 35% of r²SCAN's mean gap), two each way, so a search can miss a lower form. The two that fell were among the five traps beside F or Cl, so the level (+1/−1) may well be too high, there by 0.15 eV. In cells four times as large, relaxed again in r²SCAN at the lower cutoff and with no new search, 55 formation energies moved by 0.13 eV, and 39 levels by 0.12 (root mean squares; both about 9% of that gap). Those of charged added O, of two holes and of two trapped electrons moved by up to 0.5. At the same structures, 16 r²SCAN levels differed in VASP by 0.04 eV, and 47 formation energies by 0.08 (root mean squares; 3 and 6% of that gap). From each method's conduction edge, 27 two-electron levels of added O, and of N, F or Cl in an O's place, lay on average 0.60 eV higher in r²SCAN than in the RPA with G₀W₀'s edge, and 0.42 higher in HSE06 (20 and 14% of G₀W₀'s gap). DD-PBE0's and HISS's differed from the RPA's by 2 and 4% of it (root mean squares). No energy or level of this defect in an amorphous film was compared with a measurement, so those and their trends with composition are unchecked. In crystals, the enthalpies of making ZnF₂ and GaF₃ from their metals' oxides and F₂, with O₂ given off, were compared with measured ones, at 298 K and with r²SCAN's harmonic modes. HSE06's were 2.5% off (0.05 eV for each F; a root mean square), within our bar of 0.2 eV, r²SCAN's and DD-PBE0's 3%, and HISS's 6%. In crystalline In₂O₃ and ZnO, r²SCAN's search found no form that traps further electrons. That agrees with measured films of In₂O₃ and (Mg,Zn)O, in which F is a shallow donor, though most of their F gives no carrier. HSE06's gap of amorphous InGaZnO₄ is 21% under measured ones, and DD-PBE0's and HISS's are 8 to 9% over."], "members": [{"member": "In:Ga:Zn = 2:1:3, cooled at 10 K/ps", "note": "Over 12 of 14 sites, with a standard error of about 0.12. At 11 of the 12 the trap is shallow in r²SCAN, and a larger cell may not hold it. Hops were searched at 14 sites, which lets a form settle lower.", "r²SCAN": 0.87, "HSE06": 0.72, "DD-PBE0": 0.4, "HISS": 0.56, "HSE06, relaxed": 0.68}, {"member": "In:Ga:Zn = 5:1:3, cooled at 10 K/ps", "note": "Over 10 of 12 sites, with a standard error of about 0.22. At 2 of the 12 sites r²SCAN found no trap for further electrons at the defect. At 10 of the 10 the trap is shallow in r²SCAN, and a larger cell may not hold it. Hops were searched at 12 sites, which lets a form settle lower.", "r²SCAN": 1.0, "HSE06": 0.89, "DD-PBE0": 0.58, "HISS": 0.74, "HSE06, relaxed": 0.84}], "agreement": {"margin": 0.31, "all methods": {"on_each_member's_sign": {"agree": 2, "disagree": 0}, "on_each_pair's_order": {"agree": 0, "disagree": 0, "too_close_to_tell": 1}}, "HSE06 against r²SCAN": {"on_each_member's_sign": {"agree": 2, "disagree": 0}, "on_each_pair's_order": {"agree": 0, "disagree": 0, "too_close_to_tell": 1}, "mean_difference": -0.13, "mean_absolute_difference_as_percent_of_the_mean_size": 13.9, "mean_absolute_difference_in_changes_between_members_as_percent_of_their_mean_size": null}, "DD-PBE0 against r²SCAN": {"on_each_member's_sign": {"agree": 2, "disagree": 0}, "on_each_pair's_order": {"agree": 0, "disagree": 0, "too_close_to_tell": 1}, "mean_difference": -0.445, "mean_absolute_difference_as_percent_of_the_mean_size": 47.6, "mean_absolute_difference_in_changes_between_members_as_percent_of_their_mean_size": null}, "HISS against r²SCAN": {"on_each_member's_sign": {"agree": 2, "disagree": 0}, "on_each_pair's_order": {"agree": 0, "disagree": 0, "too_close_to_tell": 1}, "mean_difference": -0.285, "mean_absolute_difference_as_percent_of_the_mean_size": 30.5, "mean_absolute_difference_in_changes_between_members_as_percent_of_their_mean_size": null}, "HSE06, relaxed against r²SCAN": {"on_each_member's_sign": {"agree": 2, "disagree": 0}, "on_each_pair's_order": {"agree": 0, "disagree": 0, "too_close_to_tell": 1}, "mean_difference": -0.175, "mean_absolute_difference_as_percent_of_the_mean_size": 18.7, "mean_absolute_difference_in_changes_between_members_as_percent_of_their_mean_size": null}}}, {"quantity": "the mean over sites of the Fermi level at which the ion at charge +1 would take two electrons and part into a neutral vacancy and a distant ion, from the conduction edge, in eV", "methods_and_checks": ["Plane-wave PAW DFT in our DFT code, in periodic amorphous cells of about 72 metal atoms that a learned potential quenched and r²SCAN relaxed. r²SCAN found the structures, and the hybrids are single points there. DD-PBE0 has 1/ε∞ of exact exchange, and HISS is a double range-separated hybrid. Each site is an O that was chosen at random, apart from its cell's others. \"HSE06, relaxed\" is no single point, but has each structure converged again in HSE06. At each charge DFT relaxed starting structures about the site. Where a first round of those gave a form of the wanted sort, with an even number of electrons, a learned potential proposed more. The lowest form of that sort was taken, which needn't be the lowest in the cell. Where hops were searched, it then settled, step by step, into any lower minimum that it reaches with its charge kept, either over less than 0.2 eV or, if that minimum is no hop away, by a way no higher than its lowest hop. The film wasn't annealed about it. At +1 it's the ion F⁻ at the chosen O's site, or within 2.5 Å of it. At −1, r²SCAN searched for a form that traps two further electrons on metals, of which one lies within 4.2 Å of that site or of the ion. Where there is none, or the level (+1/−1) lies over the conduction edge, it's a shallow donor as far as this search shows, and any such trap is at most metastable. Its starts had the ion at or beside its site, so that form and level are for an ion that has had no time to diffuse away. Parting into a neutral vacancy and a distant ion is often lower, and is estimated apart, where both were calculated. That adds the vacancy's formation energy to that of the added ion that is its cell's lowest in r²SCAN, with no interaction or barrier. Charge 0 wasn't searched, since all three traps of one electron that we tested gave it to the band in a larger cell. A formation energy has the Fermi level at the same method's conduction edge, counts F from ½F₂ and O from ½O₂ at rest, and has Kumagai and Oba's correction for a charge's images. A level (q/q′) is the Fermi level at which those charges' lowest forms tie. Unless they say otherwise, levels are counted from the same method's conduction edge in the perfect cell, with its atoms at rest, so a positive one is in the band. The valence edge is that cell's highest filled level, and a level under it means that the holes would rather be in the band. Two charges' forms may lie at different places, and what is calculated from both then includes the energy of that move. A site that has no such form, as one that traps nothing, has no value. Two sites that lead to one form count once. The methods share their sites, so they can agree on a difference that is only the sites' scatter. At 30 sites of ten such defects in three compositions, r²SCAN's search was repeated with up to twice the starts and other random shakes. Of their 55 forms, 51 kept their energy within 0.05 eV. The other four differed by 0.3 to 0.5 eV (20 to 35% of r²SCAN's mean gap), two each way, so a search can miss a lower form. The two that fell were among the five traps beside F or Cl, so the level (+1/−1) may well be too high, there by 0.15 eV. In cells four times as large, relaxed again in r²SCAN at the lower cutoff and with no new search, 55 formation energies moved by 0.13 eV, and 39 levels by 0.12 (root mean squares; both about 9% of that gap). Those of charged added O, of two holes and of two trapped electrons moved by up to 0.5. At the same structures, 16 r²SCAN levels differed in VASP by 0.04 eV, and 47 formation energies by 0.08 (root mean squares; 3 and 6% of that gap). From each method's conduction edge, 27 two-electron levels of added O, and of N, F or Cl in an O's place, lay on average 0.60 eV higher in r²SCAN than in the RPA with G₀W₀'s edge, and 0.42 higher in HSE06 (20 and 14% of G₀W₀'s gap). DD-PBE0's and HISS's differed from the RPA's by 2 and 4% of it (root mean squares). No energy or level of this defect in an amorphous film was compared with a measurement, so those and their trends with composition are unchecked. In crystals, the enthalpies of making ZnF₂ and GaF₃ from their metals' oxides and F₂, with O₂ given off, were compared with measured ones, at 298 K and with r²SCAN's harmonic modes. HSE06's were 2.5% off (0.05 eV for each F; a root mean square), within our bar of 0.2 eV, r²SCAN's and DD-PBE0's 3%, and HISS's 6%. In crystalline In₂O₃ and ZnO, r²SCAN's search found no form that traps further electrons. That agrees with measured films of In₂O₃ and (Mg,Zn)O, in which F is a shallow donor, though most of their F gives no carrier. HSE06's gap of amorphous InGaZnO₄ is 21% under measured ones, and DD-PBE0's and HISS's are 8 to 9% over."], "members": [{"member": "In:Ga:Zn = 2:1:3, cooled at 10 K/ps", "note": "Over 12 of 14 sites, with a standard error of about 0.09. At 4 of the 12 the vacancy is shallow in r²SCAN. Hops were searched at 14 sites, which lets a form settle lower.", "r²SCAN": 0.87, "HSE06": 0.71, "DD-PBE0": 0.38, "HISS": 0.46, "HSE06, relaxed": 0.67}, {"member": "In:Ga:Zn = 5:1:3, cooled at 10 K/ps", "note": "Over 8 of 12 sites, with a standard error of about 0.10. Those that have it needn't be typical. At 1 of the 8 the vacancy is shallow in r²SCAN. Hops were searched at 12 sites, which lets a form settle lower.", "r²SCAN": 1.06, "HSE06": 0.92, "DD-PBE0": 0.6, "HISS": 0.63, "HSE06, relaxed": 0.88}], "agreement": {"margin": 0.14, "all methods": {"on_each_member's_sign": {"agree": 2, "disagree": 0}, "on_each_pair's_order": {"agree": 1, "disagree": 0}}, "HSE06 against r²SCAN": {"on_each_member's_sign": {"agree": 2, "disagree": 0}, "on_each_pair's_order": {"agree": 1, "disagree": 0}, "mean_difference": -0.15, "mean_absolute_difference_as_percent_of_the_mean_size": 15.5, "mean_absolute_difference_in_changes_between_members_as_percent_of_their_mean_size": 10.5}, "DD-PBE0 against r²SCAN": {"on_each_member's_sign": {"agree": 2, "disagree": 0}, "on_each_pair's_order": {"agree": 1, "disagree": 0}, "mean_difference": -0.475, "mean_absolute_difference_as_percent_of_the_mean_size": 49.2, "mean_absolute_difference_in_changes_between_members_as_percent_of_their_mean_size": 15.8}, "HISS against r²SCAN": {"on_each_member's_sign": {"agree": 2, "disagree": 0}, "on_each_pair's_order": {"agree": 1, "disagree": 0}, "mean_difference": -0.42, "mean_absolute_difference_as_percent_of_the_mean_size": 43.5, "mean_absolute_difference_in_changes_between_members_as_percent_of_their_mean_size": 10.5}, "HSE06, relaxed against r²SCAN": {"on_each_member's_sign": {"agree": 2, "disagree": 0}, "on_each_pair's_order": {"agree": 1, "disagree": 0}, "mean_difference": -0.19, "mean_absolute_difference_as_percent_of_the_mean_size": 19.7, "mean_absolute_difference_in_changes_between_members_as_percent_of_their_mean_size": 10.5}}}, {"quantity": "the mean over sites of the energy of filling the same site's vacancy from ½F₂, from charge 0 to +1, with electrons at the conduction edge, in eV", "methods_and_checks": ["Plane-wave PAW DFT in our DFT code, in periodic amorphous cells of about 72 metal atoms that a learned potential quenched and r²SCAN relaxed. r²SCAN found the structures, and the hybrids are single points there. DD-PBE0 has 1/ε∞ of exact exchange, and HISS is a double range-separated hybrid. Each site is an O that was chosen at random, apart from its cell's others. \"HSE06, relaxed\" is no single point, but has each structure converged again in HSE06. At each charge DFT relaxed starting structures about the site. Where a first round of those gave a form of the wanted sort, with an even number of electrons, a learned potential proposed more. The lowest form of that sort was taken, which needn't be the lowest in the cell. Where hops were searched, it then settled, step by step, into any lower minimum that it reaches with its charge kept, either over less than 0.2 eV or, if that minimum is no hop away, by a way no higher than its lowest hop. The film wasn't annealed about it. At +1 it's the ion F⁻ at the chosen O's site, or within 2.5 Å of it. At −1, r²SCAN searched for a form that traps two further electrons on metals, of which one lies within 4.2 Å of that site or of the ion. Where there is none, or the level (+1/−1) lies over the conduction edge, it's a shallow donor as far as this search shows, and any such trap is at most metastable. Its starts had the ion at or beside its site, so that form and level are for an ion that has had no time to diffuse away. Parting into a neutral vacancy and a distant ion is often lower, and is estimated apart, where both were calculated. That adds the vacancy's formation energy to that of the added ion that is its cell's lowest in r²SCAN, with no interaction or barrier. Charge 0 wasn't searched, since all three traps of one electron that we tested gave it to the band in a larger cell. A formation energy has the Fermi level at the same method's conduction edge, counts F from ½F₂ and O from ½O₂ at rest, and has Kumagai and Oba's correction for a charge's images. A level (q/q′) is the Fermi level at which those charges' lowest forms tie. Unless they say otherwise, levels are counted from the same method's conduction edge in the perfect cell, with its atoms at rest, so a positive one is in the band. The valence edge is that cell's highest filled level, and a level under it means that the holes would rather be in the band. Two charges' forms may lie at different places, and what is calculated from both then includes the energy of that move. A site that has no such form, as one that traps nothing, has no value. Two sites that lead to one form count once. The methods share their sites, so they can agree on a difference that is only the sites' scatter. At 30 sites of ten such defects in three compositions, r²SCAN's search was repeated with up to twice the starts and other random shakes. Of their 55 forms, 51 kept their energy within 0.05 eV. The other four differed by 0.3 to 0.5 eV (20 to 35% of r²SCAN's mean gap), two each way, so a search can miss a lower form. The two that fell were among the five traps beside F or Cl, so the level (+1/−1) may well be too high, there by 0.15 eV. In cells four times as large, relaxed again in r²SCAN at the lower cutoff and with no new search, 55 formation energies moved by 0.13 eV, and 39 levels by 0.12 (root mean squares; both about 9% of that gap). Those of charged added O, of two holes and of two trapped electrons moved by up to 0.5. At the same structures, 16 r²SCAN levels differed in VASP by 0.04 eV, and 47 formation energies by 0.08 (root mean squares; 3 and 6% of that gap). From each method's conduction edge, 27 two-electron levels of added O, and of N, F or Cl in an O's place, lay on average 0.60 eV higher in r²SCAN than in the RPA with G₀W₀'s edge, and 0.42 higher in HSE06 (20 and 14% of G₀W₀'s gap). DD-PBE0's and HISS's differed from the RPA's by 2 and 4% of it (root mean squares). No energy or level of this defect in an amorphous film was compared with a measurement, so those and their trends with composition are unchecked. In crystals, the enthalpies of making ZnF₂ and GaF₃ from their metals' oxides and F₂, with O₂ given off, were compared with measured ones, at 298 K and with r²SCAN's harmonic modes. HSE06's were 2.5% off (0.05 eV for each F; a root mean square), within our bar of 0.2 eV, r²SCAN's and DD-PBE0's 3%, and HISS's 6%. In crystalline In₂O₃ and ZnO, r²SCAN's search found no form that traps further electrons. That agrees with measured films of In₂O₃ and (Mg,Zn)O, in which F is a shallow donor, though most of their F gives no carrier. HSE06's gap of amorphous InGaZnO₄ is 21% under measured ones, and DD-PBE0's and HISS's are 8 to 9% over."], "members": [{"member": "In:Ga:Zn = 2:1:3, cooled at 10 K/ps", "note": "Over 12 of 14 sites, with a standard error of about 0.14. Hops were searched at 14 sites, which lets a form settle lower.", "r²SCAN": -4.82, "HSE06": -4.44, "DD-PBE0": -4.15, "HISS": -4.58, "HSE06, relaxed": -4.39}, {"member": "In:Ga:Zn = 5:1:3, cooled at 10 K/ps", "note": "Over 8 of 12 sites, with a standard error of about 0.16. Those that have it needn't be typical. Hops were searched at 12 sites, which lets a form settle lower.", "r²SCAN": -5.15, "HSE06": -4.78, "DD-PBE0": -4.49, "HISS": -4.9, "HSE06, relaxed": -4.73}], "agreement": {"margin": 0.22, "all methods": {"on_each_member's_sign": {"agree": 2, "disagree": 0}, "on_each_pair's_order": {"agree": 1, "disagree": 0}}, "HSE06 against r²SCAN": {"on_each_member's_sign": {"agree": 2, "disagree": 0}, "on_each_pair's_order": {"agree": 1, "disagree": 0}, "mean_difference": 0.375, "mean_absolute_difference_as_percent_of_the_mean_size": 7.5, "mean_absolute_difference_in_changes_between_members_as_percent_of_their_mean_size": 3.0}, "DD-PBE0 against r²SCAN": {"on_each_member's_sign": {"agree": 2, "disagree": 0}, "on_each_pair's_order": {"agree": 1, "disagree": 0}, "mean_difference": 0.665, "mean_absolute_difference_as_percent_of_the_mean_size": 13.3, "mean_absolute_difference_in_changes_between_members_as_percent_of_their_mean_size": 3.0}, "HISS against r²SCAN": {"on_each_member's_sign": {"agree": 2, "disagree": 0}, "on_each_pair's_order": {"agree": 1, "disagree": 0}, "mean_difference": 0.245, "mean_absolute_difference_as_percent_of_the_mean_size": 4.9, "mean_absolute_difference_in_changes_between_members_as_percent_of_their_mean_size": 3.0}, "HSE06, relaxed against r²SCAN": {"on_each_member's_sign": {"agree": 2, "disagree": 0}, "on_each_pair's_order": {"agree": 1, "disagree": 0}, "mean_difference": 0.425, "mean_absolute_difference_as_percent_of_the_mean_size": 8.5, "mean_absolute_difference_in_changes_between_members_as_percent_of_their_mean_size": 3.0}}}, {"quantity": "the mean over sites of the energy of filling the same site's vacancy from ½F₂, from charge +2 to +1, with electrons at the conduction edge, in eV", "methods_and_checks": ["Plane-wave PAW DFT in our DFT code, in periodic amorphous cells of about 72 metal atoms that a learned potential quenched and r²SCAN relaxed. r²SCAN found the structures, and the hybrids are single points there. DD-PBE0 has 1/ε∞ of exact exchange, and HISS is a double range-separated hybrid. Each site is an O that was chosen at random, apart from its cell's others. \"HSE06, relaxed\" is no single point, but has each structure converged again in HSE06. At each charge DFT relaxed starting structures about the site. Where a first round of those gave a form of the wanted sort, with an even number of electrons, a learned potential proposed more. The lowest form of that sort was taken, which needn't be the lowest in the cell. Where hops were searched, it then settled, step by step, into any lower minimum that it reaches with its charge kept, either over less than 0.2 eV or, if that minimum is no hop away, by a way no higher than its lowest hop. The film wasn't annealed about it. At +1 it's the ion F⁻ at the chosen O's site, or within 2.5 Å of it. At −1, r²SCAN searched for a form that traps two further electrons on metals, of which one lies within 4.2 Å of that site or of the ion. Where there is none, or the level (+1/−1) lies over the conduction edge, it's a shallow donor as far as this search shows, and any such trap is at most metastable. Its starts had the ion at or beside its site, so that form and level are for an ion that has had no time to diffuse away. Parting into a neutral vacancy and a distant ion is often lower, and is estimated apart, where both were calculated. That adds the vacancy's formation energy to that of the added ion that is its cell's lowest in r²SCAN, with no interaction or barrier. Charge 0 wasn't searched, since all three traps of one electron that we tested gave it to the band in a larger cell. A formation energy has the Fermi level at the same method's conduction edge, counts F from ½F₂ and O from ½O₂ at rest, and has Kumagai and Oba's correction for a charge's images. A level (q/q′) is the Fermi level at which those charges' lowest forms tie. Unless they say otherwise, levels are counted from the same method's conduction edge in the perfect cell, with its atoms at rest, so a positive one is in the band. The valence edge is that cell's highest filled level, and a level under it means that the holes would rather be in the band. Two charges' forms may lie at different places, and what is calculated from both then includes the energy of that move. A site that has no such form, as one that traps nothing, has no value. Two sites that lead to one form count once. The methods share their sites, so they can agree on a difference that is only the sites' scatter. At 30 sites of ten such defects in three compositions, r²SCAN's search was repeated with up to twice the starts and other random shakes. Of their 55 forms, 51 kept their energy within 0.05 eV. The other four differed by 0.3 to 0.5 eV (20 to 35% of r²SCAN's mean gap), two each way, so a search can miss a lower form. The two that fell were among the five traps beside F or Cl, so the level (+1/−1) may well be too high, there by 0.15 eV. In cells four times as large, relaxed again in r²SCAN at the lower cutoff and with no new search, 55 formation energies moved by 0.13 eV, and 39 levels by 0.12 (root mean squares; both about 9% of that gap). Those of charged added O, of two holes and of two trapped electrons moved by up to 0.5. At the same structures, 16 r²SCAN levels differed in VASP by 0.04 eV, and 47 formation energies by 0.08 (root mean squares; 3 and 6% of that gap). From each method's conduction edge, 27 two-electron levels of added O, and of N, F or Cl in an O's place, lay on average 0.60 eV higher in r²SCAN than in the RPA with G₀W₀'s edge, and 0.42 higher in HSE06 (20 and 14% of G₀W₀'s gap). DD-PBE0's and HISS's differed from the RPA's by 2 and 4% of it (root mean squares). No energy or level of this defect in an amorphous film was compared with a measurement, so those and their trends with composition are unchecked. In crystals, the enthalpies of making ZnF₂ and GaF₃ from their metals' oxides and F₂, with O₂ given off, were compared with measured ones, at 298 K and with r²SCAN's harmonic modes. HSE06's were 2.5% off (0.05 eV for each F; a root mean square), within our bar of 0.2 eV, r²SCAN's and DD-PBE0's 3%, and HISS's 6%. In crystalline In₂O₃ and ZnO, r²SCAN's search found no form that traps further electrons. That agrees with measured films of In₂O₃ and (Mg,Zn)O, in which F is a shallow donor, though most of their F gives no carrier. HSE06's gap of amorphous InGaZnO₄ is 21% under measured ones, and DD-PBE0's and HISS's are 8 to 9% over."], "members": [{"member": "In:Ga:Zn = 2:1:3, cooled at 10 K/ps", "note": "Over 11 of 14 sites, with a standard error of about 0.13. Those that have it needn't be typical. Hops were searched at 14 sites, which lets a form settle lower.", "r²SCAN": -4.33, "HSE06": -4.32, "DD-PBE0": -4.7, "HISS": -5.05, "HSE06, relaxed": -4.34}, {"member": "In:Ga:Zn = 5:1:3, cooled at 10 K/ps", "note": "Over 8 of 12 sites, with a standard error of about 0.13. Those that have it needn't be typical. Hops were searched at 12 sites, which lets a form settle lower.", "r²SCAN": -4.13, "HSE06": -4.15, "DD-PBE0": -4.5, "HISS": -4.93, "HSE06, relaxed": -4.18}], "agreement": {"margin": 0.19, "all methods": {"on_each_member's_sign": {"agree": 2, "disagree": 0}, "on_each_pair's_order": {"agree": 0, "disagree": 0, "too_close_to_tell": 1}}, "HSE06 against r²SCAN": {"on_each_member's_sign": {"agree": 2, "disagree": 0}, "on_each_pair's_order": {"agree": 0, "disagree": 0, "too_close_to_tell": 1}, "mean_difference": -0.005, "mean_absolute_difference_as_percent_of_the_mean_size": 0.4, "mean_absolute_difference_in_changes_between_members_as_percent_of_their_mean_size": 15.0}, "DD-PBE0 against r²SCAN": {"on_each_member's_sign": {"agree": 2, "disagree": 0}, "on_each_pair's_order": {"agree": 1, "disagree": 0}, "mean_difference": -0.37, "mean_absolute_difference_as_percent_of_the_mean_size": 8.7, "mean_absolute_difference_in_changes_between_members_as_percent_of_their_mean_size": 0.0}, "HISS against r²SCAN": {"on_each_member's_sign": {"agree": 2, "disagree": 0}, "on_each_pair's_order": {"agree": 0, "disagree": 0, "too_close_to_tell": 1}, "mean_difference": -0.76, "mean_absolute_difference_as_percent_of_the_mean_size": 18.0, "mean_absolute_difference_in_changes_between_members_as_percent_of_their_mean_size": 40.0}, "HSE06, relaxed against r²SCAN": {"on_each_member's_sign": {"agree": 2, "disagree": 0}, "on_each_pair's_order": {"agree": 0, "disagree": 0, "too_close_to_tell": 1}, "mean_difference": -0.03, "mean_absolute_difference_as_percent_of_the_mean_size": 0.7, "mean_absolute_difference_in_changes_between_members_as_percent_of_their_mean_size": 20.0}}}]}